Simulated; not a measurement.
{"formula": "CuAuSb3", "space_group": "P-6c2", "property": "orbital make-up of the electronic states", "method": {"name": "r²SCAN, with Löwdin's projections of the states", "program": "our DFT code", "known_error": "In our tests on 61 crystals, our DFT code and VASP agreed within 0.05 eV on a centre and 1 point on a share nine times in ten, but another choice of orbitals often changes a share by 10 to 60% of itself, and typically moves a centre by 0.1 eV, or by 0.3 for an early metal's d and 0.7 for a metal's p."}, "notes": ["Our DFT code projects the states on free atoms' orbitals, made orthogonal by Löwdin's method, and our own script averages over energy, so counts and shares are approximate.", "A shell's centre is the mean energy of the middle 80% of its filled states, over all its element's atoms, and its marks are the means around their 10% and 90% points. Its count includes its share of the bonds, so a formally empty shell has one too.", "Energies are from the Fermi level, and states are counted down to −12 eV, or −17 for Sb 5s and Sb 5p. A shell may have gaps between its marks, so its centre is a mean and needn't be a level. Weight in a distant band can pull a mark far out, and the centre too.", "Densities of states are of both spins, and are converged to about 5%, except beside narrow peaks and in dips. Those at the Fermi level are averaged over about 0.1 eV, so beside a steep edge they take in its tail.", "The rest of the states lies in shells that aren't named, such as most elements' outer s, or in no orbital, as between the atoms. Most metals' empty p shells aren't projected on, so their neighbours' counts and shares take in part of that weight.", "These states are calculated without spin–orbit coupling, which would split Au 5d and Sb 5p."], "structure": {"cell": {"a": 6.934, "c": 5.434}, "sites": [["Cu", "2a", 0, 0, 0], ["Au", "2c", "1/3", "2/3", 0], ["Sb", "6k", 0.3649, 0.0579, 0.25]], "relaxed_in": "r²SCAN", "starting_structure": "a calculated one from the Alexandria database"}, "values": {"filled_shells": {"Cu 3d": {"electrons_per_atom": 9.7, "centre_eV": -3.62, "lower_mark_eV": -4.6, "upper_mark_eV": -2.6}, "Au 5d": {"electrons_per_atom": 9.6, "centre_eV": -5.01, "lower_mark_eV": -6.5, "upper_mark_eV": -3.3}, "Sb 5s": {"electrons_per_atom": 1.9, "centre_eV": -9.13, "lower_mark_eV": -11.5, "upper_mark_eV": -2.9}, "Sb 5p": {"electrons_per_atom": 3.3, "centre_eV": -3.35, "lower_mark_eV": -7.3, "upper_mark_eV": -0.7}}, "states_at_the_fermi_level_per_eV_per_atom": 0.41, "mean_states_per_eV_per_atom_in_ranges_from_the_fermi_level": {"−1.5 to 0 eV": 0.45, "−0.3 to 0 eV": 0.43, "0 to 0.3 eV": 0.41, "0 to 1.5 eV": 0.45}, "shares_at_the_fermi_level_percent": {"Sb 5p": 74, "Sb 5s": 7, "Cu 3d": 5, "Au 5d": 4, "the rest": 10}, "states_at_the_fermi_level_per_eV_per_atom_of_its_element": {"Cu 3d": 0.1, "Au 5d": 0.091, "Sb 5s": 0.046, "Sb 5p": 0.5}}, "ground_state": {"method": "r²SCAN", "program": "our DFT code", "energy_above_hull_meV_per_atom": 136, "magnetic_order": "none"}, "notes_on_the_results": {"notes": ["Within 1.5 eV of the Fermi level the density of states, per eV and atom and averaged over about 0.1 eV, is highest (0.58) at −1.45 eV. Within 1.5 eV of the Fermi level it is lowest (0.39) at −1.20 eV."]}, "run_times": {"this_property": ["Our DFT code, r²SCAN single point with density of states (10 atoms, 252 k-points, 1,452-point k-mesh for the density of states): 40 s on 16 vCPUs (AMD EPYC)."]}}